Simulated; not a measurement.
{"formula": "Li2VF4", "space_group": "Imma", "property": "altermagnetism and spin splitting", "method": {"name": "r²SCAN+U (U = 1 eV on V)", "program": "dft", "known_error": "Its classing of a given order agreed with a second analysis for all 137 antiferromagnets in our tests, and r²SCAN overstated the largest splitting by 40% in the one metal that we set against photoemission (Yang et al., arXiv:2405.12575)."}, "notes": ["These values belong to the calculated collinear order, which may well not be the real one, and another order would have others.", "The remaining notes are on the crystal's structure and ground state.", "In our tests on five chlorides and bromides, the gap in r²SCAN with a U was up to 1.5 eV too narrow. We have tested no fluoride, whose gap may be several eV too narrow.", "r²SCAN+U can choose the wrong magnetic order, or give one to a crystal that really has none."], "caution": "Some of these results are doubtful; see the notes after them.", "structure": {"cell": {"a": 5.884, "b": 5.942, "c": 8.478}, "sites": [["Li", "4c", 0.25, 0.25, 0.25], ["Li", "4e", 0, 0.25, 0.6325], ["V", "4a", 0, 0, 0], ["F", "8h", 0, 0.0152, 0.2422], ["F", "8i", 0.2474, 0.25, 0.0075]], "relaxed_in": "r²SCAN+U (U = 1 eV on V)", "starting_structure": "a calculated one from the Materials Project"}, "values": {"is_altermagnet": true, "largest_spin_moment_within_a_sphere_μB": 2.23, "wave_type": "d", "mean_splitting_in_the_top_1_eV_of_filled_states_eV": 0.002, "mean_splitting_in_the_bottom_1_eV_of_empty_states_eV": 0.014, "largest_splitting_in_those_filled_states_eV": 0.013, "is_clearly_below_other_sorts_of_order": false, "best_other_order_less_best_altermagnet_meV_per_magnetic_atom": 0.1}, "ground_state": {"method": "r²SCAN+U", "program": "dft", "energy_above_hull_meV_per_atom": 28, "magnetic_order": "antiferromagnetic"}, "notes_on_the_results": {"notes": ["In the calculated order, spins are opposed in all of the V–V pairs at 2.97 Å. The real crystal's pattern can be another.", "It is an altermagnet, of d-wave type. No translation or inversion takes one spin's atoms to the other's, but a twofold rotation does. So the two spins' bands are split, with a sign that changes across two surfaces through Γ. Of the orders that were searched, the best that isn't an altermagnet lies within 0.5 meV per V of it, which is too close to rank. That compares the best order of each sort on the structure and k-points of the search's rougher runs, and so leaves out what each gains by relaxing. An order that alternates from cell to cell is no altermagnet. For each of the 4 distinct ways to double the cell, the one that is most like this order was also run, with no atom moved from this order's own relaxed structure. The lowest of those, which alternates across the (101) planes, lies within 0.5 meV per V of it, which is too close to rank. The energy that is given for the best other order counts the lowest of the doubled cells too.", "The splittings leave out spin–orbit coupling, and are between each band and the same band of the other spin at its k-point. A mean splitting is over a mesh of 1,009 k-points that is skewed to keep off the planes where symmetry allows no splitting. The largest splitting found in the top 1 eV of the filled states is 0.013 eV, between −0.12 and −0.11 eV from the valence top, at a point near k = (0, 0.43, 0.43). Bands are paired in order of energy, which understates a splitting where they cross. Here k is in the reciprocal axes of the conventional cell.", "The remaining notes are on the crystal's structure and ground state.", "Another structure of this formula, one from the Materials Project in space group P4_122, lies 6 meV per atom below the crystal."]}, "run_times": {"this_property": ["r²SCAN+U single point with band energies (14 atoms, 245 k-points, bands at 504 k-points, spin-polarised): 31 s on 16 vCPUs (Intel Xeon).", "r²SCAN+U single point (14 atoms, 128 k-points, spin-polarised): 38 s on 4 vCPUs (Intel Xeon).", "r²SCAN+U single point, 4 runs (28 atoms, 64 k-points, spin-polarised): 5 to 28 s each on 16 vCPUs, summing to 61 s.", "Together these used 27 vCPU-minutes."]}}